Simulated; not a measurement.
{"formula": "TiVSi2As2", "space_group": "P4mm", "property": "orbital make-up of the electronic states", "method": {"name": "r²SCAN, with Löwdin's projections of the states", "program": "our DFT code", "known_error": "In our tests on 61 crystals, our DFT code and VASP agreed within 0.05 eV on a centre and 1 point on a share nine times in ten, but another choice of orbitals often changes a share by 10 to 60% of itself, and typically moves a centre by 0.1 eV, or by 0.3 for an early metal's d and 0.7 for a metal's p."}, "notes": ["Our DFT code projects the states on free atoms' orbitals, made orthogonal by Löwdin's method, and our own script averages over energy, so counts and shares are approximate.", "A shell's centre is the mean energy of the middle 80% of its filled states, over all its element's atoms, and its marks are the means around their 10% and 90% points. Its count includes its share of the bonds, so a formally empty shell has one too.", "Energies are from the Fermi level, and states are counted down to −17 eV. A shell may have gaps between its marks, so its centre is a mean and needn't be a level. Weight in a distant band can pull a mark far out, and the centre too.", "Densities of states are of both spins, and are converged to about 5%, except beside narrow peaks and in dips. Those at the Fermi level are averaged over about 0.1 eV, so beside a steep edge they take in its tail.", "The rest of the states lies in shells that aren't named, such as most elements' outer s, or in no orbital, as between the atoms. Most metals' empty p shells aren't projected on, so their neighbours' counts and shares take in part of that weight."], "structure": {"cell": {"a": 3.424, "c": 7.658}, "sites": [["Ti", "1a", 0, 0, 0], ["V", "1b", 0.5, 0.5, 0.487], ["Si", "2c", 0.5, 0, 0.735], ["As", "1a", 0, 0, 0.3594], ["As", "1b", 0.5, 0.5, 0.1326]], "relaxed_in": "r²SCAN", "starting_structure": "a calculated one from the Open Quantum Materials Database"}, "values": {"filled_shells": {"Ti 3d": {"electrons_per_atom": 3.1, "centre_eV": -1.96, "lower_mark_eV": -6.4, "upper_mark_eV": -0.5}, "V 3d": {"electrons_per_atom": 4.1, "centre_eV": -2.03, "lower_mark_eV": -5.6, "upper_mark_eV": -0.5}, "Si 3p": {"electrons_per_atom": 2.9, "centre_eV": null, "lower_mark_eV": null, "upper_mark_eV": -1.4}, "As 4s": {"electrons_per_atom": 1.7, "centre_eV": -11.02, "lower_mark_eV": -13.1, "upper_mark_eV": -6.7}, "As 4p": {"electrons_per_atom": 3.5, "centre_eV": -3.39, "lower_mark_eV": -6.9, "upper_mark_eV": -1.2}}, "states_at_the_fermi_level_per_eV_per_atom": 0.38, "mean_states_per_eV_per_atom_in_ranges_from_the_fermi_level": {"−1.5 to 0 eV": 0.54, "−0.3 to 0 eV": 0.35, "0 to 0.3 eV": 0.36, "0 to 1.5 eV": 0.44}, "shares_at_the_fermi_level_percent": {"V 3d": 40, "Ti 3d": 31, "As 4p": 13, "Si 3p": 9, "As 4s": 1, "the rest": 6}, "states_at_the_fermi_level_per_eV_per_atom_of_its_element": {"Ti 3d": 0.69, "V 3d": 0.9, "Si 3p": 0.11, "As 4s": 0.015, "As 4p": 0.14}}, "ground_state": {"method": "r²SCAN", "program": "our DFT code", "energy_above_hull_meV_per_atom": 59, "magnetic_order": "none"}, "notes_on_the_results": {"notes": ["Part of Si 3p lies far down, among the s bands, which pull its lower mark down to −9.9 eV, and can pull its centre too, which comes out at −4.35 eV, so neither is given as a value.", "Within 1.5 eV of the Fermi level the density of states, per eV and atom and averaged over about 0.1 eV, is highest (0.88) at +1.30 eV. Within 1.5 eV of the Fermi level it is lowest (0.22) at +0.55 eV."]}, "run_times": {"this_property": ["Our DFT code, r²SCAN single point with density of states (6 atoms, 500 k-points, 3,249-point k-mesh for the density of states): 45 s on 4 vCPUs (AMD EPYC)."]}}